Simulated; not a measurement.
{"formula": "CaIn2O4", "space_group": "Fd-3m", "property": "point defect", "of": {"defect": "O vacancy"}, "method": {"name": "r²SCAN supercell at one k-point, searched from several starting structures in PBEsol, corrected for its size, and set against HSE06's band edges", "program": "VASP 6.6.1, with our DFT code for the band edges and the permittivity, and pydefect 0.10.1 for the correction", "known_error": "Seven anion vacancies' levels were 0.6 eV from measured ones on average; formation energies were 0.5 eV off for Schottky and Frenkel pairs, nearly all in halides, and a like calculation of neutral oxygen vacancies was 0.8 eV off."}, "notes": ["Charges from +2 to 0 were calculated, in a supercell of 84 atoms whose images lie 11.4 Å apart. There, at one mean-value k-point, away from Γ, VASP relaxed six defect structures with PBEsol, and then, with r²SCAN, the best at each charge that the defect held. A relaxation stops, often at its first step in the second functional, once it is predicted to gain under 4 meV more in the first or 8 meV in the second, and that gain is counted. One that runs out of steps may have up to 50 meV left. The size correction (after Kumagai and Oba) uses a static permittivity of 9.3.", "The remaining notes are on the crystal's structure and ground state.", "The gap in r²SCAN is typically 20 to 30% too narrow, by our tests."], "caution": "Some of these results are doubtful; see the notes after them.", "structure": {"origin_choice": 2, "cell": {"a": 9.28}, "sites": [["Ca", "8a", 0.125, 0.125, 0.125], ["In", "16d", 0.5, 0.5, 0.5], ["O", "32e", 0.264, 0.264, 0.264]], "relaxed_in": "r²SCAN", "starting_structure": "a calculated one from the Materials Project"}, "values": {"host_band_gap_eV": 3.56, "stable_charges": [2, 1, 0], "further_charges_may_be_stable": true, "transition_levels": [{"charges": "+2/+1", "above_valence_band_eV": 2.1, "below_conduction_band_eV": 1.46}, {"charges": "+1/0", "above_valence_band_eV": 2.65, "below_conduction_band_eV": 0.91}], "formation_energy_with_fermi_level_at_valence_band_top_eV": {"+2": -3.1, "+1": -1.0, "0": 1.65}, "formation_energy_with_fermi_level_in_mid_gap_eV": 0.46, "growth_for_these_energies": {"favours_the_defect": "most", "chemical_potentials_from_elements_at_0_K_eV": {"O": -3.1}, "in_equilibrium_with": ["elemental In", "solid CaO from the Materials Project"]}, "opposite_growth": {"chemical_potentials_from_elements_at_0_K_eV": {"O": -1.1}, "in_equilibrium_with": ["O₂ gas at 1000 K and 1 bar"], "adds_to_formation_energy_eV": 2.0}, "unpaired_electrons": {"+2": 0, "+1": 1, "0": 0}, "capture_of_a_carrier": {"charge_before": 1, "captures": "hole", "zero_phonon_line_eV": 2.1, "relaxation_energy_eV": 0.76, "mean_phonon_energy_meV": 46, "huang_rhys_factor": 16.3, "classical_barrier_to_nonradiative_capture_eV": 0.6, "emission_peak_if_radiative_eV": 1.35, "emission_width_at_300_K_eV": 0.52}}, "ground_state": {"method": "r²SCAN", "program": "our DFT code", "energy_above_hull_meV_per_atom": 16, "magnetic_order": "none"}, "notes_on_the_results": {"notes": ["Aligned by the mean electrostatic potential, HSE06's valence-band top lies 0.69 eV below r²SCAN's, and its conduction-band bottom 0.23 eV above r²SCAN's, whose gap is 2.64 eV with the supercell's settings. Unless it is said below, a deep level stays put while those edges move, so its depth changes by that edge's shift.", "At a charge of +2, its 3 nearest In (at first 2.20 Å away) move about 0.2 Å outwards, and its nearest Ca (at first 2.23 Å away) moves about 0.15 Å outwards. At a charge of +1, with one unpaired electron, its 3 nearest In (at first 2.20 Å away) move about 0.1 Å outwards, and its nearest Ca (at first 2.23 Å away) moves by under 0.05 Å on average. At a charge of 0, its 3 nearest In (at first 2.20 Å away) move about 0.05 Å inwards, and its nearest Ca (at first 2.23 Å away) moves about 0.05 Å inwards.", "At a charge of +1 the defect can capture a hole from the valence-band top, which frees 2.10 eV. The atoms then move, by 2.8 amu^½ Å in mass-weighted distance, and give 0.76 eV to phonons, so the emission peaks at 1.35 eV. Of that relaxation, 0.27 eV is the correction for the cell's size, mostly for the ions' polarisation beyond it. The motion and its forces are only those within the cell. By the forces that set off that motion, the phonons' mean energy is 46 meV, and so the Huang–Rhys factor is 16. That makes the band 0.44 eV wide at half its height in the cold, and 0.52 eV at 300 K. The two states' parabolas cross 0.60 eV up, which is the classical barrier to capture without light. Any error in HSE06's gap passes into these energies. Stiff modes rule the phonons' mean energy, so the Huang–Rhys factor is a lower bound. The hole is taken from its band's edge, though by this method it first traps itself in this crystal, by 0.28 eV, which would lower the zero-phonon line by as much. In our tests in GaN, this method's emission peaks were 0.15 to 0.9 eV too low.", "No run was made at a negative charge, since the search stops where PBEsol shows no level of the defect's own for more electrons, so such a state isn't ruled out.", "O₂ is taken as no richer than at 1000 K and 1 bar, and all else is at 0 K. With the Fermi level less than 1.55 eV above the valence-band top its energy is below zero, so it would form until it had pushed the Fermi level back.", "HSE06 often makes so wide a gap too narrow, by a few tenths of an eV or, in the widest, by over 2 eV, so levels may lie further from one edge or both than is given, and one just inside the true gap may be missed. The edges' error also passes into the formation energies of charged states, and of those with a shallow or localised carrier.", "The remaining notes are on the crystal's structure and ground state.", "The crystal lies 16 meV per atom above another structure of this formula, one built by analogy with a form of SrIn₂O₄, in space group Pnma."]}, "run_times": {"this_property": ["Our DFT code, r²SCAN single point (14 atoms, 4×4×4 k-mesh): 6 s on 4 vCPUs (Intel Xeon).", "Our DFT code, HSE06 single point with band energies (14 atoms, 4×4×4 k-mesh, bands at 1 k-point): 21 s on 16 vCPUs (Intel Xeon).", "Our DFT code, r²SCAN single point with band energies (14 atoms, 5×5×5 k-mesh, bands at 4 k-points): 4 s on 4 vCPUs (Intel Xeon 6975P-C).", "Our DFT code, r²SCAN DFPT Γ-point phonons, permittivity and Born charges with their ground state (14 atoms, 4×4×4 k-mesh, further k-points of its own for the field's response): 55 s on 4 vCPUs (Intel Xeon 6975P-C).", "pydefect, finite-size charge corrections, 8 runs: 3 s each on 4 vCPUs (AMD EPYC), summing to 24 s.", "Its runs, timed or not, include those on the perfect crystal, and any on an element, but not those behind its hull of competing phases."]}}